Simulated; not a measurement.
{"formula": "CaCo4Ge6", "space_group": "I-42m", "property": "optical response and colour of a metal", "method": {"name": "r²SCAN", "program": "dft", "known_error": "In our tests on 21 metals, its reflectance near 633 nm missed the measured one by 4 percentage points in the median, but by 19 to 28 in copper, TiN and AuAl₂, and in an earlier test by 38 in VN."}, "notes": ["The spectrum is that of independent particles, without local fields or spin–orbit coupling. The free electrons' damping isn't calculated, but taken as 0.1 eV. The transitions between bands are smeared by 0.1 eV, and their lifetimes, which would smooth peaks and dips, are left out.", "A reflectance is a flat surface's at normal incidence, and the colour is that of its mirror reflection in daylight. They and ε are means over polarisations. The film is free-standing and has that mean ε, and the sunlight is AM1.5G. The sphere is far smaller than the wavelength, and a value for a range is a mean over photon energy.", "The lowest plasmon is taken as the first energy at which ε₁ rises through zero with an ε₂ under 2, or under 5 if that zero is sharp. The strongest peak of energy loss can lie far higher. Over 8 eV ε₁ often grazes zero, so the plasmon can be many eV wide, and another zero could have counted. Its energy hasn't been tested against measurement.", "The remaining notes are on the crystal's structure and ground state.", "r²SCAN puts the magnetic metals Cr, Fe and Co too low in energy beside many of their compounds, so one that has been made can seem unstable, most of all where that element is among its competing phases."], "values": {"unscreened_plasma_energy_of_free_electrons_eV": 2.67, "least_unscreened_plasma_energy_over_polarisations_eV": 1.64, "polarisation_of_plasmon_and_onset": "across c", "lowest_plasmon_eV": 18.02, "interband_onset_eV": null, "reflectance_percent": {"450 nm": 49, "550 nm": 53, "633 nm": 51, "650 nm": 50}, "permittivity_at_633_nm": {"ε1": 19, "ε2": 22}, "interband_ε2": {"0.5 eV": 25, "0.75 eV": 13, "1 eV": 7.6, "1.25 eV": 9.3, "1.5 eV": 14, "2 eV": 23, "3 eV": 20, "5 eV": 13}, "colour_CIELAB": {"L*": 78, "a*": -3, "b*": 3, "C*": 4}, "sunlight_absorbed_by_an_opaque_piece_percent": 51, "daylight_through_a_10_nm_film_percent": 17, "width_of_hyperbolic_range_eV": 0.0, "absorption_of_a_small_sphere_in_water_um2_per_um3": {"400 to 700 nm": 9.0, "700 to 1350 nm": 2.7}, "mean_interband_ε2_from_800_to_2500_nm": 12}, "structure": {"cell": {"a": 6.226, "c": 8.524}, "sites": [["Ca", "2a", 0, 0, 0], ["Co", "8i", 0.1709, 0.1709, 0.4153], ["Ge", "4c", 0, 0.5, 0], ["Ge", "8i", 0.1783, 0.1783, 0.6987]], "relaxed_in": "r²SCAN", "starting_structure": "a calculated one from the Open Quantum Materials Database"}, "ground_state": {"method": "r²SCAN", "program": "dft", "energy_above_hull_meV_per_atom": 4, "magnetic_order": "none"}, "notes_on_the_results": {"notes": ["The free electrons' plasma energy is 2.67 eV (3.1 across c and 1.6 along c). The plasmon is given for light polarised across c, where the crystal conducts best. That polarisation's ε₁ first rises through zero at 0.78 eV, but with an ε₂ of 12 that is too damped to count as a plasmon. The lowest zero that is sharp, or has little loss, is the plasmon at 18.02 eV.", "Up to 8 eV, the mean ε₂ of the transitions between bands has a local peak of 26 at 2.2 eV. For light polarised across c, the ε₂ of the transitions between bands is already over 1 at 0.3 eV, the lowest energy that is looked at, so no onset is given. A clear window, in which it stays under 1 just above the plasmon, is looked for only where the plasmon lies under 5 eV.", "At 633 nm, depending on the polarisation, it reflects 52% across c and 48% along c, a contrast of 4 points.", "Between 0.5 and 5 eV, a small sphere of it in water absorbs with its most prominent peak at 0.80 eV, where its cross-section for each volume is 5.2 μm² per μm³ and ε is 1.3 + 12i for the polarisation that absorbs most. By 5 eV that cross-section has risen further, to 42. The sphere's plasmon needs ε₁ near −3.5 and a small ε₂.", "From 0.3 eV, the lowest energy that is looked at, to 0.77 eV, ε₁ is negative for one polarisation and positive for another. But to count as hyperbolic it has to be larger in size than ε₂ in both, and no such range is 0.05 eV wide. Within that stretch it comes nearest at 0.48 eV, where ε is −26 + 37i across c and 28 + 23i along c."]}, "run_times": {"this_property": ["r²SCAN single point with independent-particle optics (11 atoms, 7×7×7 k-mesh, 159 bands, k·p interpolation between the k-points): 1.8 min on 4 vCPUs (AMD EPYC)."]}}